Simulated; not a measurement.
{"material": "amorphous Ta₀.₆Sm₀.₄O₂.₁ on GaN", "family": "amorphous insulators on GaN and silicon carbide", "design": {"channel": "GaN", "host": "Ta", "guest": "Sm", "share": 0.4, "nitrogen": 0}, "what": "one periodic stack of amorphous Ta₀.₆Sm₀.₄O₂.₁ and GaN(0001), with two interfaces", "formula": "Ga120Sm13Ta19H18N120O76", "method": "Quenched from the melt with the learned potential PET-MAD, and partly relaxed in r²SCAN (our DFT code) with the channel's inner planes held. The barriers use this stack's line-up, HSE06 edges for the channel, and dielectric-dependent PBE0 edges for the vibrating glass. The channel is two mirrored halves, whose backs are capped with hydrogen and face each other across a gap.", "check_against_measurements": {"summary": "Barriers for holes were compared with 18 photoemission values from three groups, mostly of simple oxides on GaN. A change of insulator within one group's values was 0.63 eV off, against 1.03 eV for predicting no change, but among the metal oxides alone it was hardly better than predicting no change. Barriers for electrons failed the same check (1.6 eV off, no better than no change), and oxynitrides, the interface's own dipole and the other properties are unchecked.", "properties": {"barrier for holes": {"bar": "missed, with an error in a change of 0.63 eV, where 0.5 was allowed and predicting no change gives 1.03", "least_change_taken_as_resolved": "0.65 eV"}}, "failed": {"barrier for electrons": "an error in a change of 1.63 eV, against a bar of 0.50 and 1.60 for predicting no change"}}, "known_limit": "Against 12 measured cases on GaN and SiC, ten of this method's conduction edges were within about 0.8 eV, as often high as low. MgO's was about 3 eV too low, and that of an oxide of Al and Ti 1.5 eV too high. So a change in the barrier for electrons between insulators was no better than predicting none. Where our DFT code holds a lanthanide's 4f shell in the core, it uses pslibrary's PAW files with an added f projector. That projector was set by agreement with VASP, so a repeat in VASP isn't wholly independent.", "caveats": ["The learned potential treated Sm as Y. DFT has Sm with its 4f shell in the core, so the edges leave out any 4f levels.", "By our own rule, a cell is partly crystallised if its cations' strongest Bragg peak is over half a perfect crystal's. Glassy ones have 0.15 to 0.4 of it, and some lie between.", "The hybrid's gaps of these glasses can miss those of real films by about 2 eV either way. Silica's is 9.9 eV against a measured 8.9 (Afanas'ev and Stesmans, 2000), and MgO's barriers on GaN are 2.3 eV for holes and 0.1 for electrons, against a measured 1.2 and 2.8 (Supardan and colleagues, 2019)."], "against_photoemission": "This very pair wasn't compared. In the check's Ta₂O₅ on GaN, the insulator's conduction edge over the channel's valence edge is 0.78 eV above one group's measured value, and the barrier for holes is 0.44 eV above one group's measured value. This design may miss by another amount.", "quench_ps": 13.8, "partly_crystallised": false, "strongest_bragg_peak_of_the_cations": 0.343, "barriers_ev": {"electrons": 1.789, "holes": 0.83}, "r2scan_gap_at_one_k_point_ev": 2.353, "largest_force_left_ev_angstrom": 0.029, "structure_from_learned_potential": {"lattice_angstrom": [[9.567, 5.524, 0.0], [-9.567, 5.524, 0.0], [0.0, 0.0, 44.998]], "sites_fractional": [["Ga", 0.0065, 0.4988, 0.6236], ["Ga", 0.167, 0.8306, 0.621], ["Ga", 0.0034, 0.9982, 0.6238], ["Ga", 0.1633, 0.3245, 0.6212], ["Ga", 0.3377, 0.6715, 0.6217], ["Ga", 0.3337, 0.1679, 0.625], ["Ga", 0.4962, 0.4999, 0.6252], ["Ga", 0.6685, 0.8338, 0.6226], ["Ga", 0.5058, 0.0021, 0.6248], ["Ga", 0.6672, 0.3351, 0.6249], ["Ga", 0.8364, 0.6653, 0.6207], ["Ga", 0.8382, 0.1737, 0.6253], ["N", 0.1688, 0.6651, 0.6078], ["N", 0.3372, 0.0016, 0.611], ["N", 0.1684, 0.1613, 0.608], ["N", 0.3312, 0.4984, 0.6103], ["N", 0.5045, 0.8373, 0.6082], ["N", 0.4991, 0.3354, 0.6105], ["N", 0.6651, 0.6636, 0.6099], ["N", 0.8373, 0.0038, 0.6111], ["N", 0.6695, 0.1694, 0.6102], ["N", 0.8376, 0.4975, 0.6096], ["N", 0.001, 0.833, 0.6077], ["N", 0.0017, 0.3328, 0.608], ["Ga", 0.1664, 0.6657, 0.5651], ["Ga", 0.3347, 0.001, 0.5665], ["Ga", 0.167, 0.1653, 0.5653], ["Ga", 0.3333, 0.4997, 0.566], ["Ga", 0.5006, 0.8346, 0.5654], ["Ga", 0.4998, 0.3336, 0.5666], ["Ga", 0.6657, 0.6659, 0.5659], ["Ga", 0.8345, 0.0015, 0.5666], ["Ga", 0.6674, 0.1671, 0.5666], ["Ga", 0.834, 0.4987, 0.566], ["Ga", 0.0003, 0.8339, 0.565], ["Ga", 0.9996, 0.3331, 0.5654], ["N", 0.0, 0.5, 0.5516], ["N", 0.1667, 0.8333, 0.5516], ["N", 0.0, 0.0, 0.5516], ["N", 0.1667, 0.3333, 0.5516], ["N", 0.3333, 0.6667, 0.5516], ["N", 0.3333, 0.1667, 0.5516], ["N", 0.5, 0.5, 0.5516], ["N", 0.6667, 0.8333, 0.5516], ["N", 0.5, 0.0, 0.5516], ["N", 0.6667, 0.3333, 0.5516], ["N", 0.8333, 0.6667, 0.5516], ["N", 0.8333, 0.1667, 0.5516], ["Ga", 0.0, 0.5, 0.5081], ["Ga", 0.1667, 0.8333, 0.5081], ["Ga", 0.0, 0.0, 0.5081], ["Ga", 0.1667, 0.3333, 0.5081], ["Ga", 0.3333, 0.6667, 0.5081], ["Ga", 0.3333, 0.1667, 0.5081], ["Ga", 0.5, 0.5, 0.5081], ["Ga", 0.6667, 0.8333, 0.5081], ["Ga", 0.5, 0.0, 0.5081], ["Ga", 0.6667, 0.3333, 0.5081], ["Ga", 0.8333, 0.6667, 0.5081], ["Ga", 0.8333, 0.1667, 0.5081], ["N", 0.1667, 0.6667, 0.4939], ["N", 0.3333, 1.0, 0.4939], ["N", 0.1667, 0.1667, 0.4939], ["N", 0.3333, 0.5, 0.4939], ["N", 0.5, 0.8333, 0.4939], ["N", 0.5, 0.3333, 0.4939], ["N", 0.6667, 0.6667, 0.4939], ["N", 0.8333, 1.0, 0.4939], ["N", 0.6667, 0.1667, 0.4939], ["N", 0.8333, 0.5, 0.4939], ["N", 0.0, 0.8333, 0.4939], ["N", 1.0, 0.3333, 0.4939], ["Ga", 0.1667, 0.6667, 0.4504], ["Ga", 0.3333, 1.0, 0.4504], ["Ga", 0.1667, 0.1667, 0.4504], ["Ga", 0.3333, 0.5, 0.4504], ["Ga", 0.5, 0.8333, 0.4504], ["Ga", 0.5, 0.3333, 0.4504], ["Ga", 0.6667, 0.6667, 0.4504], ["Ga", 0.8333, 1.0, 0.4504], ["Ga", 0.6667, 0.1667, 0.4504], ["Ga", 0.8333, 0.5, 0.4504], ["Ga", 0.0, 0.8333, 0.4504], ["Ga", 1.0, 0.3333, 0.4504], ["N", 0.0, 0.5, 0.4362], ["N", 0.1667, 0.8333, 0.4362], ["N", 0.0, 0.0, 0.4362], ["N", 0.1667, 0.3333, 0.4362], ["N", 0.3333, 0.6667, 0.4362], ["N", 0.3333, 0.1667, 0.4362], ["N", 0.5, 0.5, 0.4362], ["N", 0.6667, 0.8333, 0.4362], ["N", 0.5, 0.0, 0.4362], ["N", 0.6667, 0.3333, 0.4362], ["N", 0.8333, 0.6667, 0.4362], ["N", 0.8333, 0.1667, 0.4362], ["Ga", 0.0, 0.5, 0.3927], ["Ga", 0.1667, 0.8333, 0.3927], ["Ga", 0.0, 0.0, 0.3927], ["Ga", 0.1667, 0.3333, 0.3927], ["Ga", 0.3333, 0.6667, 0.3927], ["Ga", 0.3333, 0.1667, 0.3927], ["Ga", 0.5, 0.5, 0.3927], ["Ga", 0.6667, 0.8333, 0.3927], ["Ga", 0.5, 0.0, 0.3927], ["Ga", 0.6667, 0.3333, 0.3927], ["Ga", 0.8333, 0.6667, 0.3927], ["Ga", 0.8333, 0.1667, 0.3927], ["N", 0.1667, 0.6667, 0.3784], ["N", 0.3333, 1.0, 0.3784], ["N", 0.1667, 0.1667, 0.3784], ["N", 0.3333, 0.5, 0.3784], ["N", 0.5, 0.8333, 0.3784], ["N", 0.5, 0.3333, 0.3784], ["N", 0.6667, 0.6667, 0.3784], ["N", 0.8333, 1.0, 0.3784], ["N", 0.6667, 0.1667, 0.3784], ["N", 0.8333, 0.5, 0.3784], ["N", 0.0, 0.8333, 0.3784], ["N", 1.0, 0.3333, 0.3784], ["H", 0.3333, 1.0, 0.3558], ["H", 0.1667, 0.1667, 0.3558], ["H", 0.3333, 0.5, 0.3558], ["H", 0.5, 0.8333, 0.3558], ["H", 0.6667, 0.6667, 0.3558], ["H", 0.6667, 0.1667, 0.3558], ["H", 0.8333, 0.5, 0.3558], ["H", 0.0, 0.8333, 0.3558], ["H", 1.0, 0.3333, 0.3558], ["Ga", 0.9985, 0.5015, 0.0017], ["Ga", 0.1658, 0.836, 0.0033], ["Ga", 0.0, 0.0047, 0.0011], ["Ga", 0.1674, 0.3381, 0.0012], ["Ga", 0.3312, 0.6681, 0.999], ["Ga", 0.3318, 0.1652, 0.0009], ["Ga", 0.4982, 0.4989, 0.9997], ["Ga", 0.6686, 0.8331, 0.0003], ["Ga", 0.5006, 0.9992, 0.0014], ["Ga", 0.6615, 0.3322, 0.9977], ["Ga", 0.8336, 0.6676, 0.9991], ["Ga", 0.8353, 0.1721, 0.9982], ["N", 0.1655, 0.6681, 0.0151], ["N", 0.3355, 0.0016, 0.0155], ["N", 0.1673, 0.1698, 0.0141], ["N", 0.3348, 0.503, 0.0143], ["N", 0.502, 0.8337, 0.0142], ["N", 0.4977, 0.3329, 0.0143], ["N", 0.6662, 0.6646, 0.0139], ["N", 0.8317, 0.0044, 0.0139], ["N", 0.6674, 0.1688, 0.013], ["N", 0.828, 0.4989, 0.0133], ["N", 0.9971, 0.8354, 0.0149], ["N", 0.9985, 0.3341, 0.015], ["Ga", 0.1671, 0.6665, 0.0581], ["Ga", 0.3342, 0.0007, 0.0585], ["Ga", 0.167, 0.1672, 0.0578], ["Ga", 0.3341, 0.5008, 0.0575], ["Ga", 0.5003, 0.833, 0.0576], ["Ga", 0.5003, 0.3336, 0.0575], ["Ga", 0.6666, 0.666, 0.0574], ["Ga", 0.8327, 0.001, 0.0574], ["Ga", 0.6675, 0.1677, 0.057], ["Ga", 0.8319, 0.4996, 0.0572], ["Ga", 0.9989, 0.8332, 0.0581], ["Ga", 0.9993, 0.3328, 0.0579], ["N", 0.0, 0.5, 0.0719], ["N", 0.1667, 0.8333, 0.0719], ["N", 0.0, 0.0, 0.0719], ["N", 0.1667, 0.3333, 0.0719], ["N", 0.3333, 0.6667, 0.0719], ["N", 0.3333, 0.1667, 0.0719], ["N", 0.5, 0.5, 0.0719], ["N", 0.6667, 0.8333, 0.0719], ["N", 0.5, 0.0, 0.0719], ["N", 0.6667, 0.3333, 0.0719], ["N", 0.8333, 0.6667, 0.0719], ["N", 0.8333, 0.1667, 0.0719], ["Ga", 0.0, 0.5, 0.1154], ["Ga", 0.1667, 0.8333, 0.1154], ["Ga", 0.0, 0.0, 0.1154], ["Ga", 0.1667, 0.3333, 0.1154], ["Ga", 0.3333, 0.6667, 0.1154], ["Ga", 0.3333, 0.1667, 0.1154], ["Ga", 0.5, 0.5, 0.1154], ["Ga", 0.6667, 0.8333, 0.1154], ["Ga", 0.5, 0.0, 0.1154], ["Ga", 0.6667, 0.3333, 0.1154], ["Ga", 0.8333, 0.6667, 0.1154], ["Ga", 0.8333, 0.1667, 0.1154], ["N", 0.1667, 0.6667, 0.1297], ["N", 0.3333, 1.0, 0.1297], ["N", 0.1667, 0.1667, 0.1297], ["N", 0.3333, 0.5, 0.1297], ["N", 0.5, 0.8333, 0.1297], ["N", 0.5, 0.3333, 0.1297], ["N", 0.6667, 0.6667, 0.1297], ["N", 0.8333, 1.0, 0.1297], ["N", 0.6667, 0.1667, 0.1297], ["N", 0.8333, 0.5, 0.1297], ["N", 0.0, 0.8333, 0.1297], ["N", 1.0, 0.3333, 0.1297], ["Ga", 0.1667, 0.6667, 0.1732], ["Ga", 0.3333, 1.0, 0.1732], ["Ga", 0.1667, 0.1667, 0.1732], ["Ga", 0.3333, 0.5, 0.1732], ["Ga", 0.5, 0.8333, 0.1732], ["Ga", 0.5, 0.3333, 0.1732], ["Ga", 0.6667, 0.6667, 0.1732], ["Ga", 0.8333, 1.0, 0.1732], ["Ga", 0.6667, 0.1667, 0.1732], ["Ga", 0.8333, 0.5, 0.1732], ["Ga", 0.0, 0.8333, 0.1732], ["Ga", 1.0, 0.3333, 0.1732], ["N", 0.0, 0.5, 0.1874], ["N", 0.1667, 0.8333, 0.1874], ["N", 0.0, 0.0, 0.1874], ["N", 0.1667, 0.3333, 0.1874], ["N", 0.3333, 0.6667, 0.1874], ["N", 0.3333, 0.1667, 0.1874], ["N", 0.5, 0.5, 0.1874], ["N", 0.6667, 0.8333, 0.1874], ["N", 0.5, 0.0, 0.1874], ["N", 0.6667, 0.3333, 0.1874], ["N", 0.8333, 0.6667, 0.1874], ["N", 0.8333, 0.1667, 0.1874], ["Ga", 0.0, 0.5, 0.2309], ["Ga", 0.1667, 0.8333, 0.2309], ["Ga", 0.0, 0.0, 0.2309], ["Ga", 0.1667, 0.3333, 0.2309], ["Ga", 0.3333, 0.6667, 0.2309], ["Ga", 0.3333, 0.1667, 0.2309], ["Ga", 0.5, 0.5, 0.2309], ["Ga", 0.6667, 0.8333, 0.2309], ["Ga", 0.5, 0.0, 0.2309], ["Ga", 0.6667, 0.3333, 0.2309], ["Ga", 0.8333, 0.6667, 0.2309], ["Ga", 0.8333, 0.1667, 0.2309], ["N", 0.1667, 0.6667, 0.2451], ["N", 0.3333, 1.0, 0.2451], ["N", 0.1667, 0.1667, 0.2451], ["N", 0.3333, 0.5, 0.2451], ["N", 0.5, 0.8333, 0.2451], ["N", 0.5, 0.3333, 0.2451], ["N", 0.6667, 0.6667, 0.2451], ["N", 0.8333, 1.0, 0.2451], ["N", 0.6667, 0.1667, 0.2451], ["N", 0.8333, 0.5, 0.2451], ["N", 0.0, 0.8333, 0.2451], ["N", 1.0, 0.3333, 0.2451], ["H", 0.3333, 1.0, 0.2678], ["H", 0.1667, 0.1667, 0.2678], ["H", 0.3333, 0.5, 0.2678], ["H", 0.5, 0.8333, 0.2678], ["H", 0.6667, 0.6667, 0.2678], ["H", 0.6667, 0.1667, 0.2678], ["H", 0.8333, 0.5, 0.2678], ["H", 0.0, 0.8333, 0.2678], ["H", 1.0, 0.3333, 0.2678], ["O", 0.9933, 0.8445, 0.8162], ["Ta", 0.7849, 0.4625, 0.8791], ["Sm", 0.4085, 0.1991, 0.827], ["O", 0.6187, 0.3094, 0.9574], ["O", 0.2579, 0.1606, 0.7373], ["O", 0.6517, 0.8282, 0.6632], ["O", 0.732, 0.1107, 0.7639], ["O", 0.5135, 0.5622, 0.8258], ["Ta", 0.2458, 0.2716, 0.7674], ["Ta", 0.0213, 0.3652, 0.9369], ["O", 0.1657, 0.3854, 0.8554], ["O", 0.116, 0.5227, 0.9105], ["O", 0.2014, 0.5241, 0.7066], ["O", 0.5214, 0.147, 0.7339], ["Ta", 0.3373, 0.9829, 0.938], ["Ta", 0.8682, 0.8546, 0.9378], ["O", 0.3558, 0.91, 0.7847], ["Ta", 0.201, 0.6837, 0.689], ["O", 0.735, 0.6108, 0.8629], ["O", 0.1412, 0.7862, 0.6609], ["O", 0.0238, 0.9699, 0.6643], ["Sm", 0.8914, 0.773, 0.7678], ["O", 0.5762, 0.1645, 0.8062], ["O", 0.8735, 0.9606, 0.7678], ["Sm", 0.3137, 0.9753, 0.7403], ["O", 0.8968, 0.4106, 0.8527], ["O", 0.6864, 0.8154, 0.9595], ["O", 0.8115, 0.9202, 0.8458], ["O", 0.2019, 0.1656, 0.8024], ["O", 0.1763, 0.8603, 0.9627], ["Sm", 0.1163, 0.5511, 0.8621], ["O", 0.5485, 0.8934, 0.8423], ["Ta", 0.1653, 0.1329, 0.693], ["O", 0.1503, 0.3583, 0.9609], ["O", 0.6973, 0.0011, 0.7127], ["O", 0.4905, 0.994, 0.959], ["O", 0.0844, 0.0878, 0.8615], ["Sm", 0.6672, 0.1488, 0.9237], ["O", 0.1189, 0.259, 0.6602], ["O", 0.051, 0.6821, 0.7102], ["O", 0.8455, 0.2072, 0.9564], ["O", 0.332, 0.4739, 0.7656], ["Ta", 0.036, 0.3309, 0.6894], ["Sm", 0.9305, 0.8301, 0.8663], ["O", 0.4882, 0.4746, 0.9581], ["Ta", 0.8716, 0.1053, 0.7438], ["O", 0.2716, 0.9841, 0.8363], ["Sm", 0.9732, 0.0686, 0.8149], ["Ta", 0.9912, 0.7979, 0.6891], ["O", 0.9126, 0.2898, 0.7217], ["O", 0.6892, 0.5784, 0.7743], ["O", 0.4597, 0.1431, 0.9133], ["O", 0.7408, 0.4114, 0.7223], ["Ta", 0.5323, 0.5127, 0.866], ["O", 0.4757, 0.5082, 0.6679], ["Ta", 0.5499, 0.8692, 0.6898], ["Sm", 0.6857, 0.2152, 0.6988], ["O", 0.4456, 0.3345, 0.7846], ["Ta", 0.7626, 0.2758, 0.8235], ["O", 0.6566, 0.3474, 0.665], ["Sm", 0.5673, 0.9501, 0.7955], ["Sm", 0.6334, 0.3334, 0.7633], ["O", 0.009, 0.8577, 0.9129], ["Ta", 0.4707, 0.3222, 0.9347], ["O", 0.9857, 0.1169, 0.7066], ["O", 0.5386, 0.0117, 0.6659], ["O", 0.058, 0.4958, 0.6638], ["O", 0.3071, 0.2949, 0.9132], ["O", 0.5746, 0.9175, 0.9079], ["O", 0.4888, 0.7014, 0.714], ["O", 0.7736, 0.854, 0.9015], ["O", 0.1112, 0.8423, 0.7668], ["O", 0.4732, 0.6111, 0.8874], ["O", 0.3307, 0.1499, 0.9593], ["Ta", 0.5195, 0.57, 0.7842], ["O", 0.8492, 0.6705, 0.6616], ["O", 0.3368, 0.6805, 0.9594], ["O", 0.7445, 0.1344, 0.8768], ["O", 0.0302, 0.2434, 0.9066], ["O", 0.0509, 0.2249, 0.7664], ["O", 0.2662, 0.8444, 0.9102], ["O", 0.5969, 0.4324, 0.9014], ["O", 0.9806, 0.0105, 0.9603], ["Ta", 0.6824, 0.948, 0.8715], ["O", 0.3508, 0.8364, 0.7095], ["O", 0.5058, 0.4678, 0.7258], ["O", 0.642, 0.3354, 0.8501], ["O", 0.9965, 0.5039, 0.961], ["O", 0.3097, 0.1743, 0.6659], ["O", 0.2203, 0.3258, 0.7091], ["O", 0.8198, 0.3956, 0.7926], ["O", 0.8628, 0.2295, 0.6653], ["O", 0.3562, 0.7118, 0.6619], ["O", 0.9643, 0.6332, 0.8821], ["Sm", 0.0576, 0.6848, 0.9295], ["O", 0.8589, 0.6936, 0.9574], ["Ta", 0.1747, 0.2583, 0.8809], ["Ta", 0.3917, 0.5105, 0.7045], ["Ta", 0.1792, 0.8475, 0.8077], ["O", 0.8494, 0.7465, 0.7173], ["O", 0.1475, 0.9586, 0.7078], ["O", 0.1517, 0.6842, 0.824], ["O", 0.8145, 0.3751, 0.9113], ["Sm", 0.498, 0.7195, 0.931], ["Sm", 0.6845, 0.5214, 0.6941], ["O", 0.3761, 0.3288, 0.8592], ["O", 0.5613, 0.7507, 0.7797], ["O", 0.824, 0.1479, 0.8179]]}, "structure_after_r2scan": {"lattice_angstrom": [[9.567, 5.524, 0.0], [-9.567, 5.524, 0.0], [0.0, 0.0, 44.998]], "sites_fractional": [["Ga", 0.0064, 0.4981, 0.6229], ["Ga", 0.1666, 0.8308, 0.6206], ["Ga", 0.0026, 0.9984, 0.6231], ["Ga", 0.1619, 0.3219, 0.6206], ["Ga", 0.3368, 0.6687, 0.6221], ["Ga", 0.3338, 0.1669, 0.6243], ["Ga", 0.4959, 0.4988, 0.6247], ["Ga", 0.6682, 0.833, 0.6226], ["Ga", 0.505, 0.001, 0.6241], ["Ga", 0.6669, 0.3349, 0.6247], ["Ga", 0.8352, 0.664, 0.6203], ["Ga", 0.8383, 0.1732, 0.6248], ["N", 0.1696, 0.6653, 0.6078], ["N", 0.337, 0.0009, 0.6104], ["N", 0.1685, 0.1598, 0.6074], ["N", 0.3301, 0.4964, 0.6099], ["N", 0.503, 0.835, 0.6083], ["N", 0.4988, 0.3347, 0.61], ["N", 0.6645, 0.6631, 0.6095], ["N", 0.8362, 0.003, 0.6107], ["N", 0.6691, 0.1688, 0.61], ["N", 0.8377, 0.4969, 0.6093], ["N", 0.0004, 0.8322, 0.6075], ["N", 0.0016, 0.3326, 0.6076], ["Ga", 0.1667, 0.6658, 0.5652], ["Ga", 0.3347, 0.001, 0.5663], ["Ga", 0.1671, 0.1653, 0.565], ["Ga", 0.3331, 0.4996, 0.566], ["Ga", 0.5004, 0.8342, 0.5655], ["Ga", 0.4997, 0.3336, 0.5665], ["Ga", 0.6656, 0.6659, 0.5658], ["Ga", 0.8342, 0.0014, 0.5665], ["Ga", 0.6673, 0.1672, 0.5666], ["Ga", 0.8339, 0.4986, 0.5659], ["Ga", 0.0002, 0.8338, 0.5649], ["Ga", 0.9996, 0.3331, 0.5652], ["N", 0.0, 0.5, 0.5516], ["N", 0.1667, 0.8333, 0.5516], ["N", 0.0, 0.0, 0.5516], ["N", 0.1667, 0.3333, 0.5516], ["N", 0.3333, 0.6667, 0.5516], ["N", 0.3333, 0.1667, 0.5516], ["N", 0.5, 0.5, 0.5516], ["N", 0.6667, 0.8333, 0.5516], ["N", 0.5, 0.0, 0.5516], ["N", 0.6667, 0.3333, 0.5516], ["N", 0.8333, 0.6667, 0.5516], ["N", 0.8333, 0.1667, 0.5516], ["Ga", 0.0, 0.5, 0.5081], ["Ga", 0.1667, 0.8333, 0.5081], ["Ga", 0.0, 0.0, 0.5081], ["Ga", 0.1667, 0.3333, 0.5081], ["Ga", 0.3333, 0.6667, 0.5081], ["Ga", 0.3333, 0.1667, 0.5081], ["Ga", 0.5, 0.5, 0.5081], ["Ga", 0.6667, 0.8333, 0.5081], ["Ga", 0.5, 0.0, 0.5081], ["Ga", 0.6667, 0.3333, 0.5081], ["Ga", 0.8333, 0.6667, 0.5081], ["Ga", 0.8333, 0.1667, 0.5081], ["N", 0.1667, 0.6667, 0.4939], ["N", 0.3333, 1.0, 0.4939], ["N", 0.1667, 0.1667, 0.4939], ["N", 0.3333, 0.5, 0.4939], ["N", 0.5, 0.8333, 0.4939], ["N", 0.5, 0.3333, 0.4939], ["N", 0.6667, 0.6667, 0.4939], ["N", 0.8333, 1.0, 0.4939], ["N", 0.6667, 0.1667, 0.4939], ["N", 0.8333, 0.5, 0.4939], ["N", 0.0, 0.8333, 0.4939], ["N", 1.0, 0.3333, 0.4939], ["Ga", 0.1667, 0.6667, 0.4504], ["Ga", 0.3333, 1.0, 0.4504], ["Ga", 0.1667, 0.1667, 0.4504], ["Ga", 0.3333, 0.5, 0.4504], ["Ga", 0.5, 0.8333, 0.4504], ["Ga", 0.5, 0.3333, 0.4504], ["Ga", 0.6667, 0.6667, 0.4504], ["Ga", 0.8333, 1.0, 0.4504], ["Ga", 0.6667, 0.1667, 0.4504], ["Ga", 0.8333, 0.5, 0.4504], ["Ga", 0.0, 0.8333, 0.4504], ["Ga", 1.0, 0.3333, 0.4504], ["N", 0.0, 0.5, 0.4362], ["N", 0.1667, 0.8333, 0.4362], ["N", 0.0, 0.0, 0.4362], ["N", 0.1667, 0.3333, 0.4362], ["N", 0.3333, 0.6667, 0.4362], ["N", 0.3333, 0.1667, 0.4362], ["N", 0.5, 0.5, 0.4362], ["N", 0.6667, 0.8333, 0.4362], ["N", 0.5, 0.0, 0.4362], ["N", 0.6667, 0.3333, 0.4362], ["N", 0.8333, 0.6667, 0.4362], ["N", 0.8333, 0.1667, 0.4362], ["Ga", 0.0, 0.5, 0.3927], ["Ga", 0.1667, 0.8333, 0.3927], ["Ga", 0.0, 0.0, 0.3927], ["Ga", 0.1667, 0.3333, 0.3927], ["Ga", 0.3333, 0.6667, 0.3927], ["Ga", 0.3333, 0.1667, 0.3927], ["Ga", 0.5, 0.5, 0.3927], ["Ga", 0.6667, 0.8333, 0.3927], ["Ga", 0.5, 0.0, 0.3927], ["Ga", 0.6667, 0.3333, 0.3927], ["Ga", 0.8333, 0.6667, 0.3927], ["Ga", 0.8333, 0.1667, 0.3927], ["N", 0.1667, 0.6667, 0.3784], ["N", 0.3333, 1.0, 0.3784], ["N", 0.1667, 0.1667, 0.3784], ["N", 0.3333, 0.5, 0.3784], ["N", 0.5, 0.8333, 0.3784], ["N", 0.5, 0.3333, 0.3784], ["N", 0.6667, 0.6667, 0.3784], ["N", 0.8333, 1.0, 0.3784], ["N", 0.6667, 0.1667, 0.3784], ["N", 0.8333, 0.5, 0.3784], ["N", 0.0, 0.8333, 0.3784], ["N", 1.0, 0.3333, 0.3784], ["H", 0.3333, 1.0, 0.3558], ["H", 0.1667, 0.1667, 0.3558], ["H", 0.3333, 0.5, 0.3558], ["H", 0.5, 0.8333, 0.3558], ["H", 0.6667, 0.6667, 0.3558], ["H", 0.6667, 0.1667, 0.3558], ["H", 0.8333, 0.5, 0.3558], ["H", 0.0, 0.8333, 0.3558], ["H", 1.0, 0.3333, 0.3558], ["Ga", 0.998, 0.4995, 0.0026], ["Ga", 0.1658, 0.8368, 0.0039], ["Ga", 0.9989, 0.0044, 0.0012], ["Ga", 0.1674, 0.3374, 0.0015], ["Ga", 0.3296, 0.6682, 0.9993], ["Ga", 0.3312, 0.1654, 0.001], ["Ga", 0.498, 0.4993, 0.9999], ["Ga", 0.6684, 0.8331, 0.0005], ["Ga", 0.4997, 0.9991, 0.0012], ["Ga", 0.661, 0.3321, 0.9981], ["Ga", 0.8328, 0.6675, 0.9996], ["Ga", 0.8355, 0.1713, 0.9984], ["N", 0.1644, 0.6682, 0.0155], ["N", 0.336, 0.0026, 0.0158], ["N", 0.1667, 0.1691, 0.0144], ["N", 0.3344, 0.5032, 0.0144], ["N", 0.5014, 0.8339, 0.0142], ["N", 0.4972, 0.3331, 0.0145], ["N", 0.6657, 0.6644, 0.0142], ["N", 0.831, 0.004, 0.0143], ["N", 0.6672, 0.1686, 0.013], ["N", 0.8278, 0.4987, 0.0135], ["N", 0.9967, 0.8357, 0.0151], ["N", 0.9987, 0.3327, 0.0155], ["Ga", 0.167, 0.6666, 0.0583], ["Ga", 0.3345, 0.001, 0.0585], ["Ga", 0.1669, 0.1671, 0.0578], ["Ga", 0.334, 0.5008, 0.0575], ["Ga", 0.5002, 0.8332, 0.0574], ["Ga", 0.5001, 0.3337, 0.0575], ["Ga", 0.6665, 0.666, 0.0575], ["Ga", 0.8326, 0.001, 0.0575], ["Ga", 0.6674, 0.1675, 0.0569], ["Ga", 0.8317, 0.4997, 0.0573], ["Ga", 0.9987, 0.8333, 0.0581], ["Ga", 0.9994, 0.3324, 0.0581], ["N", 0.0, 0.5, 0.0719], ["N", 0.1667, 0.8333, 0.0719], ["N", 0.0, 0.0, 0.0719], ["N", 0.1667, 0.3333, 0.0719], ["N", 0.3333, 0.6667, 0.0719], ["N", 0.3333, 0.1667, 0.0719], ["N", 0.5, 0.5, 0.0719], ["N", 0.6667, 0.8333, 0.0719], ["N", 0.5, 0.0, 0.0719], ["N", 0.6667, 0.3333, 0.0719], ["N", 0.8333, 0.6667, 0.0719], ["N", 0.8333, 0.1667, 0.0719], ["Ga", 0.0, 0.5, 0.1154], ["Ga", 0.1667, 0.8333, 0.1154], ["Ga", 0.0, 0.0, 0.1154], ["Ga", 0.1667, 0.3333, 0.1154], ["Ga", 0.3333, 0.6667, 0.1154], ["Ga", 0.3333, 0.1667, 0.1154], ["Ga", 0.5, 0.5, 0.1154], ["Ga", 0.6667, 0.8333, 0.1154], ["Ga", 0.5, 0.0, 0.1154], ["Ga", 0.6667, 0.3333, 0.1154], ["Ga", 0.8333, 0.6667, 0.1154], ["Ga", 0.8333, 0.1667, 0.1154], ["N", 0.1667, 0.6667, 0.1297], ["N", 0.3333, 1.0, 0.1297], ["N", 0.1667, 0.1667, 0.1297], ["N", 0.3333, 0.5, 0.1297], ["N", 0.5, 0.8333, 0.1297], ["N", 0.5, 0.3333, 0.1297], ["N", 0.6667, 0.6667, 0.1297], ["N", 0.8333, 1.0, 0.1297], ["N", 0.6667, 0.1667, 0.1297], ["N", 0.8333, 0.5, 0.1297], ["N", 0.0, 0.8333, 0.1297], ["N", 1.0, 0.3333, 0.1297], ["Ga", 0.1667, 0.6667, 0.1732], ["Ga", 0.3333, 1.0, 0.1732], ["Ga", 0.1667, 0.1667, 0.1732], ["Ga", 0.3333, 0.5, 0.1732], ["Ga", 0.5, 0.8333, 0.1732], ["Ga", 0.5, 0.3333, 0.1732], ["Ga", 0.6667, 0.6667, 0.1732], ["Ga", 0.8333, 1.0, 0.1732], ["Ga", 0.6667, 0.1667, 0.1732], ["Ga", 0.8333, 0.5, 0.1732], ["Ga", 0.0, 0.8333, 0.1732], ["Ga", 1.0, 0.3333, 0.1732], ["N", 0.0, 0.5, 0.1874], ["N", 0.1667, 0.8333, 0.1874], ["N", 0.0, 0.0, 0.1874], ["N", 0.1667, 0.3333, 0.1874], ["N", 0.3333, 0.6667, 0.1874], ["N", 0.3333, 0.1667, 0.1874], ["N", 0.5, 0.5, 0.1874], ["N", 0.6667, 0.8333, 0.1874], ["N", 0.5, 0.0, 0.1874], ["N", 0.6667, 0.3333, 0.1874], ["N", 0.8333, 0.6667, 0.1874], ["N", 0.8333, 0.1667, 0.1874], ["Ga", 0.0, 0.5, 0.2309], ["Ga", 0.1667, 0.8333, 0.2309], ["Ga", 0.0, 0.0, 0.2309], ["Ga", 0.1667, 0.3333, 0.2309], ["Ga", 0.3333, 0.6667, 0.2309], ["Ga", 0.3333, 0.1667, 0.2309], ["Ga", 0.5, 0.5, 0.2309], ["Ga", 0.6667, 0.8333, 0.2309], ["Ga", 0.5, 0.0, 0.2309], ["Ga", 0.6667, 0.3333, 0.2309], ["Ga", 0.8333, 0.6667, 0.2309], ["Ga", 0.8333, 0.1667, 0.2309], ["N", 0.1667, 0.6667, 0.2451], ["N", 0.3333, 1.0, 0.2451], ["N", 0.1667, 0.1667, 0.2451], ["N", 0.3333, 0.5, 0.2451], ["N", 0.5, 0.8333, 0.2451], ["N", 0.5, 0.3333, 0.2451], ["N", 0.6667, 0.6667, 0.2451], ["N", 0.8333, 1.0, 0.2451], ["N", 0.6667, 0.1667, 0.2451], ["N", 0.8333, 0.5, 0.2451], ["N", 0.0, 0.8333, 0.2451], ["N", 1.0, 0.3333, 0.2451], ["H", 0.3333, 1.0, 0.2678], ["H", 0.1667, 0.1667, 0.2678], ["H", 0.3333, 0.5, 0.2678], ["H", 0.5, 0.8333, 0.2678], ["H", 0.6667, 0.6667, 0.2678], ["H", 0.6667, 0.1667, 0.2678], ["H", 0.8333, 0.5, 0.2678], ["H", 0.0, 0.8333, 0.2678], ["H", 1.0, 0.3333, 0.2678], ["O", 0.9776, 0.839, 0.8139], ["Ta", 0.7937, 0.4631, 0.8798], ["Sm", 0.3898, 0.1584, 0.8292], ["O", 0.6182, 0.3108, 0.9579], ["O", 0.2603, 0.1711, 0.7331], ["O", 0.6524, 0.8266, 0.6631], ["O", 0.7402, 0.1385, 0.7616], ["O", 0.5234, 0.546, 0.8247], ["Ta", 0.248, 0.2567, 0.7681], ["Ta", 0.0249, 0.3599, 0.9372], ["O", 0.1708, 0.3836, 0.855], ["O", 0.124, 0.5176, 0.9113], ["O", 0.1967, 0.5281, 0.7083], ["O", 0.5173, 0.1383, 0.7346], ["Ta", 0.3344, 0.9833, 0.9378], ["Ta", 0.8691, 0.8538, 0.9383], ["O", 0.3486, 0.9286, 0.7886], ["Ta", 0.1952, 0.6836, 0.6887], ["O", 0.7399, 0.6035, 0.8636], ["O", 0.1428, 0.791, 0.6606], ["O", 0.0176, 0.9672, 0.6633], ["Sm", 0.8709, 0.7625, 0.7668], ["O", 0.5787, 0.1528, 0.8105], ["O", 0.8433, 0.9532, 0.7674], ["Sm", 0.3034, 0.973, 0.7402], ["O", 0.9053, 0.4042, 0.8561], ["O", 0.6855, 0.8141, 0.96], ["O", 0.8066, 0.909, 0.8469], ["O", 0.1966, 0.1237, 0.7989], ["O", 0.1791, 0.8636, 0.9636], ["Sm", 0.1343, 0.5633, 0.8612], ["O", 0.5386, 0.8767, 0.8421], ["Ta", 0.16, 0.1333, 0.6911], ["O", 0.154, 0.3524, 0.9611], ["O", 0.6946, 0.9977, 0.7132], ["O", 0.4883, 0.9961, 0.959], ["O", 0.0885, 0.0887, 0.8612], ["Sm", 0.6681, 0.1492, 0.9232], ["O", 0.1036, 0.2438, 0.6582], ["O", 0.0436, 0.6796, 0.7093], ["O", 0.8473, 0.2034, 0.9569], ["O", 0.3116, 0.4511, 0.7735], ["Ta", 0.0347, 0.3314, 0.6884], ["Sm", 0.9465, 0.8312, 0.8668], ["O", 0.4886, 0.4789, 0.9583], ["Ta", 0.8712, 0.1084, 0.7436], ["O", 0.2252, 0.9424, 0.8418], ["Sm", 0.9695, 0.0574, 0.8141], ["Ta", 0.9847, 0.7968, 0.688], ["O", 0.918, 0.2964, 0.7207], ["O", 0.6806, 0.5535, 0.7726], ["O", 0.4552, 0.1444, 0.9132], ["O", 0.7378, 0.4091, 0.7234], ["Ta", 0.5351, 0.5004, 0.8653], ["O", 0.4733, 0.5066, 0.667], ["Ta", 0.5497, 0.8685, 0.6894], ["Sm", 0.6825, 0.2128, 0.6987], ["O", 0.4393, 0.3134, 0.7842], ["Ta", 0.7631, 0.2587, 0.8291], ["O", 0.6528, 0.3485, 0.6644], ["Sm", 0.5762, 0.9474, 0.7942], ["Sm", 0.6464, 0.3178, 0.7668], ["O", 0.0174, 0.8621, 0.9153], ["Ta", 0.4714, 0.3241, 0.9351], ["O", 0.9827, 0.1191, 0.7067], ["O", 0.5323, 0.0054, 0.6651], ["O", 0.0603, 0.4973, 0.663], ["O", 0.3094, 0.3014, 0.9135], ["O", 0.5769, 0.9119, 0.9072], ["O", 0.4863, 0.7076, 0.7146], ["O", 0.7767, 0.852, 0.9023], ["O", 0.0953, 0.8237, 0.7657], ["O", 0.4731, 0.6023, 0.8846], ["O", 0.3311, 0.1536, 0.9597], ["Ta", 0.5112, 0.5483, 0.7832], ["O", 0.8448, 0.6662, 0.6609], ["O", 0.3286, 0.6804, 0.9598], ["O", 0.7357, 0.1289, 0.8735], ["O", 0.0283, 0.2369, 0.9062], ["O", 0.049, 0.2098, 0.7669], ["O", 0.2717, 0.8432, 0.9106], ["O", 0.5994, 0.4306, 0.9024], ["O", 0.9773, 0.011, 0.9608], ["Ta", 0.6771, 0.9389, 0.8704], ["O", 0.3468, 0.8361, 0.7081], ["O", 0.4818, 0.4771, 0.7277], ["O", 0.6468, 0.3265, 0.8537], ["O", 0.9978, 0.4933, 0.9623], ["O", 0.306, 0.1688, 0.665], ["O", 0.2169, 0.3318, 0.704], ["O", 0.8276, 0.3819, 0.7989], ["O", 0.8615, 0.23, 0.6644], ["O", 0.3537, 0.6948, 0.663], ["O", 0.9755, 0.6356, 0.8817], ["Sm", 0.0585, 0.6777, 0.9309], ["O", 0.857, 0.6914, 0.9582], ["Ta", 0.1773, 0.2581, 0.8809], ["Ta", 0.382, 0.5203, 0.7016], ["Ta", 0.16, 0.8338, 0.8067], ["O", 0.8406, 0.7477, 0.7153], ["O", 0.1315, 0.9575, 0.7082], ["O", 0.1293, 0.6639, 0.8185], ["O", 0.8248, 0.3836, 0.9134], ["Sm", 0.4914, 0.7041, 0.9309], ["Sm", 0.6742, 0.5212, 0.6957], ["O", 0.3765, 0.3159, 0.8593], ["O", 0.5586, 0.7306, 0.7792], ["O", 0.8011, 0.1173, 0.8171]]}, "definitions": "The barrier for holes is the channel's valence edge less the insulator's, and that for electrons is the insulator's conduction edge less the channel's. By our own rule, the glass's valence edge passes over one filled level for every 20 anions, which in oxides usually puts it 0.2 to 0.7 eV under the highest, and with nitrogen can put it further. Its conduction edge passes over up to as many empty levels that are spread over fewer than ten atoms.", "run_times": ["r²SCAN and HSE06 on the channel's crystal in our DFT code (4 atoms): 11 s on 16 vCPUs (Intel Xeon).", "melt, quench and vibrations of the glass with PET-MAD, 6 runs (93 atoms): 1,441 to 2,507 s each on 4 vCPUs (AMD EPYC).", "r²SCAN relaxation of the glass in our DFT code, 6 runs (93 atoms): 214 to 911 s each on 16 vCPUs (Intel Xeon).", "levels of the glass in our DFT code, once with HSE06 and twice with dielectric-dependent PBE0, 6 runs (93 atoms): 222 to 548 s each on 16 vCPUs (AMD EPYC, Intel Xeon).", "melt and quench of the insulator on the channel with PET-MAD, 10 runs (276 atoms): 1,202 to 2,524 s each on 16 vCPUs (AMD EPYC).", "r²SCAN relaxation of the stack in our DFT code, 10 runs (366 atoms): 435 to 1,155 s each on 16 vCPUs (Intel Xeon)."]}